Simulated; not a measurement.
{"material": "ZrO2 with Ga on 12.5% of the cation sites and compensating vacancies on 3.12% of the O sites, as a (001) film at 0% biaxial strain", "series": ["ZrO2 with 2n Ga on cation sites and n anion vacancies, in a cell of 32 formula units, as a (001) film at 0% strain: the number n changes", "Fluorite oxides with 4 Ga on cation sites and 2 anion vacancies, in a cell of 32 formula units, as a (001) film at 0% strain: the host changes", "ZrO2 with 4 X on cation sites and 2 anion vacancies, in a cell of 32 formula units, as a (001) film at 0% strain: the element X changes", "ZrO2 with 4 Ga on cation sites and 2 anion vacancies, in a cell of 32 formula units, as a (001) film: the strain changes"], "method": "Plane-wave PAW DFT in our DFT code, with static nuclei, in a neutral periodic cell of 32 formula units, Zr28Ga4O62. Structures were searched with the learned potential PET-MAD, which also proposed the steps, and relaxed on r²SCAN+rVV10's forces at the k-point (¼, ¼, ¼). Values in r²SCAN, PBEsol and LDA are each relaxed again in that functional, on its own lattice, and HSE06's are single points on the r²SCAN+rVV10 structures. Energies, gaps and charges are taken on four k-points that include Γ, after a search for lower electronic states, which also tries spin in the main method, and in the others if the gap is narrow. A gap is between the last filled and the first empty level there, a defect's included. The smooth cutoff is centred at 570 eV, or 510 eV in HSE06. The film is a bulk cell with no surfaces, whose plane is held at this strain from the same composition's stress-free polar phase (positive is tensile). It can stretch and shear out of that plane. The polar phase's long axis is a, its polar and spacer layers alternate along b, and its polar axis is c. Space groups are those of the pure oxides. Each phase was tested for a plateau by relaxing its atoms further, towards 0.001 eV/Å, and then its cell if they moved, and any fall of over 0.5 meV per formula unit was kept. The cations are in one fixed quasi-random arrangement. Coordinations are Hoppe's effective ones, with their weighted bond lengths. PET-MAD tried each compensating vacancy or guest anion on each site in turn, separately in each stress-free phase. With several such vacancies that reaches only a few of their arrangements, so a phase's lowest one may lie several to tens of meV per formula unit under the one that is given. The search for the tetragonal phase leans against forms in which Hf and Zr lose their eighth bond, and of two searches for a sevenfold phase, one that keeps it whole is preferred to one that half collapses. Each rival phase is clamped to the same plane, in the lowest of the orientations that fit it best. The polar phase has the film's named orientation, and is listed again in its own lowest one, which is the fair match for its rivals. Lattices are in the first one's axes. The orientations that are tried follow the pure phase's shape and symmetry, so with dopants or vacancies an untried one can lie lower. The other methods keep the main one's orientations, which needn't be their lowest, as the functionals differ in how far they favour a denser one. A phase that wasn't found may last in an orientation that fits less well. Two cells' levels are lined up by the mean electrostatic potential at their O atoms. There is no vibrational, surface or interface energy.", "known_errors": ["The checks against measurements give mean differences, for r²SCAN+rVV10 unless another method is named. Our marks were set beforehand. A value's is in brackets, and changes between compositions or stresses have to be within 50% of their size, with 80% going the right way.", "The polar phase's lattice constants, against measured ones of HfO2 with Ce, Y or Zr and of ZrO2: 0.6% off on 16 values (mark 1%). This met our marks.", "The HSE06 gap, against a film of Hf0.5Zr0.5O2: 6% too high on 1 value (mark 10%). This met our marks.", "The tetragonal phase's energy over the monoclinic's at 0 K, against the heats of that change in hot HfO2 and ZrO2: 28% too high on 2 values (mark 30%); the change is 98% off. This missed our marks.", "Whether the dopants with which one lab found a high remanent polarisation (Y, La, Sr, Ba, Nd, Sm and Er) favour polar over monoclinic HfO2, at 6.25%, more than those with a low one (Al, Ga, In, Mg, Co and Ni): 42 of 42 pairs go the right way. This met our marks. The order within either group wasn't tested.", "Which way HfO2's phases move with more Y, Sr, Ba, Mg or Ce, against experiment: 5 of 6 go the right way. This met our marks. The wrong one is Mg's.", "Other dopants weren't checked, nor the effects of vacancies or strain.", "VASP's r²SCAN+rVV10 differs by 6% on 23 energies (of 36 meV per formula unit on average).", "In undoped crystals, on 33 energies (of 47 meV per formula unit on average), the differences from the RPA are 6% for r²SCAN+rVV10, 33% for r²SCAN, 13% for PBEsol, 35% for LDA and 50% for HSE06.", "A doped cell's stress-free phases are searched twice, the second time harder. So a lower form may remain.", "Another quasi-random arrangement of the dopants changed 84 energies between phases by 24% on average, and 28 meV per formula unit at most."], "doubts": ["Some of these results are doubtful; see the notes after them."], "energy_over_the_polar_phase_meV_per_formula_unit": {"monoclinic (P2₁/c)": {"r²SCAN+rVV10": -9.2, "r²SCAN": -14.8, "PBEsol": -22.4, "HSE06": -20.5, "methods_agree_on_the_sign": "yes among these, but the polar phase isn't kept in LDA"}, "antipolar orthorhombic (Pbca)": {"r²SCAN+rVV10": 30.4, "r²SCAN": 39.8, "PBEsol": 30.6, "HSE06": 44.8, "methods_agree_on_the_sign": "yes among these, but the polar phase isn't kept in LDA"}, "tetragonal (P4₂/nmc)": {"r²SCAN+rVV10": -22.5, "r²SCAN": -17.0, "PBEsol": -20.5, "HSE06": -15.4, "methods_agree_on_the_sign": "yes among these, but the polar phase isn't kept in LDA"}, "best-oriented polar": {"r²SCAN+rVV10": 0.0, "r²SCAN": 0.0, "PBEsol": 0.0, "HSE06": 0.0, "methods_agree_on_the_sign": "too close to tell among these, but the polar phase isn't kept in LDA"}}, "lowest_of_these": {"r²SCAN+rVV10": "tetragonal", "r²SCAN": "tetragonal", "PBEsol": "monoclinic or tetragonal (within 2 meV)", "HSE06": "monoclinic"}, "changes": {"from": "ZrO2 with Ga on 12.5% of the cation sites and compensating vacancies on 3.12% of the O sites, stress-free", "the monoclinic (P2₁/c) phase's energy over that of the polar phase in the film's named orientation, in meV per formula unit": {"r²SCAN+rVV10": -0.3, "r²SCAN": 1.7, "PBEsol": 0.3, "HSE06": 2.0, "methods_agree_on_the_sign": "too close to tell among these, but the polar phase isn't kept in LDA", "note": "In the other case a cell that this rests on has partly collapsed towards another phase or variant."}, "the antipolar orthorhombic (Pbca) phase's energy over that of the polar phase in the film's named orientation, in meV per formula unit": {"r²SCAN+rVV10": 5.2, "r²SCAN": 6.2, "PBEsol": 4.6, "HSE06": 5.8, "methods_agree_on_the_sign": "yes among these, but the polar phase isn't kept in LDA", "note": "In the other case a cell that this rests on has partly collapsed towards another phase or variant."}, "the tetragonal (P4₂/nmc) phase's energy over that of the polar phase in the film's named orientation, in meV per formula unit": {"r²SCAN+rVV10": 16.0, "r²SCAN": 15.6, "PBEsol": 14.7, "HSE06": 15.2, "methods_agree_on_the_sign": "yes among these, but the polar phase isn't kept in LDA", "note": "In the other case the tetragonal cell has lost many of its eighth bonds, and a cell that this rests on has partly collapsed towards another phase or variant."}, "the polar phase's gap, in eV": {"r²SCAN+rVV10": 0.01, "r²SCAN": 0.01, "PBEsol": 0.01, "HSE06": 0.01, "methods_agree_on_the_sign": "too close to tell among these, but the polar phase isn't kept in LDA", "note": "In the other case a cell that this rests on has partly collapsed towards another phase or variant."}, "the polar phase's last filled and first empty levels, in eV": {"HSE06": [0.02, 0.03]}}, "phases": {"polar orthorhombic (Pca2₁)": {"search": "PET-MAD relaxed 17 starts, of which 17 kept this phase, and r²SCAN+rVV10 refined 1.", "r²SCAN+rVV10": {"a_b_c_A": [5.262, 5.043, 5.078], "angles_deg": [89.9, 88.8, 90.0], "volume_per_cation_site_A3": 33.68, "by_element": {"Ga": {"coordination": 5.1, "bond_A": 1.956, "bader_charge_e": 2.0}, "Zr": {"coordination": 6.3, "bond_A": 2.129, "bader_charge_e": 2.68}, "O": {"coordination": 3.2, "bond_A": 2.105, "bader_charge_e": -1.34}}, "mean_anion_shifts_from_fluorite_A": {"tetragonal_along_a": 0.371, "polar_along_c": 0.167, "antipolar_along_c": 0.202}, "mean_stress_in_the_plane_GPa": 0.0, "rms_shift_from_the_pure_phase_A": 0.31}, "r²SCAN": {"a_b_c_A": [5.283, 5.054, 5.09], "angles_deg": [89.8, 88.8, 90.0]}, "PBEsol": {"a_b_c_A": [5.249, 5.036, 5.069], "angles_deg": [89.9, 88.8, 90.0]}, "gap_eV": {"r²SCAN+rVV10": 4.27, "r²SCAN": 4.29, "PBEsol": 3.76, "HSE06": 5.4}, "lowest_sites_found": [{"what": "anion vacancy", "bonded_sites": ["Ga", "Zr", "Zr"], "nearest_dopant_A": 2.1, "nearest_vacancy_A": 2.8}, {"what": "anion vacancy", "bonded_sites": ["Ga", "Zr", "Zr"], "nearest_dopant_A": 2.2, "nearest_vacancy_A": 2.8}]}, "monoclinic (P2₁/c)": {"search": "PET-MAD relaxed 18 starts, of which 18 kept this phase, and r²SCAN+rVV10 refined 2.", "r²SCAN+rVV10": {"a_b_c_A": [5.262, 5.043, 5.227], "angles_deg": [98.5, 88.4, 90.0], "volume_per_cation_site_A3": 34.28, "by_element": {"Ga": {"coordination": 5.5, "bond_A": 1.993, "bader_charge_e": 2.01}, "Zr": {"coordination": 6.5, "bond_A": 2.132, "bader_charge_e": 2.67}, "O": {"coordination": 3.3, "bond_A": 2.112, "bader_charge_e": -1.34}}, "mean_stress_in_the_plane_GPa": 1.2}, "r²SCAN": {"a_b_c_A": [5.283, 5.054, 5.257], "angles_deg": [98.7, 88.3, 90.0]}, "PBEsol": {"a_b_c_A": [5.249, 5.036, 5.236], "angles_deg": [98.8, 88.4, 90.0]}, "LDA": {"a_b_c_A": [5.191, 5.002, 5.185], "angles_deg": [98.6, 88.6, 90.0]}, "gap_eV": {"r²SCAN+rVV10": 4.16, "r²SCAN": 4.15, "PBEsol": 3.62, "LDA": 3.63, "HSE06": 5.24}, "last_filled_and_first_empty_levels'_shifts_from_the_polar_phase_eV": {"HSE06": [-0.06, -0.22]}, "lowest_sites_found": [{"what": "anion vacancy", "bonded_sites": ["Ga", "Ga", "Zr", "Zr"], "nearest_dopant_A": 2.2, "nearest_vacancy_A": 2.9}, {"what": "anion vacancy", "bonded_sites": ["Ga", "Zr", "Zr"], "nearest_dopant_A": 2.1, "nearest_vacancy_A": 2.9}]}, "antipolar orthorhombic (Pbca)": {"search": "PET-MAD relaxed 18 starts, of which 18 kept this phase, and r²SCAN+rVV10 refined 2.", "r²SCAN+rVV10": {"a_b_c_A": [5.262, 5.043, 5.04], "angles_deg": [90.1, 89.0, 90.0], "volume_per_cation_site_A3": 33.43, "by_element": {"Ga": {"coordination": 5.4, "bond_A": 2.006, "bader_charge_e": 2.0}, "Zr": {"coordination": 6.6, "bond_A": 2.143, "bader_charge_e": 2.68}, "O": {"coordination": 3.3, "bond_A": 2.124, "bader_charge_e": -1.34}}, "mean_stress_in_the_plane_GPa": 3.1}, "r²SCAN": {"a_b_c_A": [5.283, 5.054, 5.053], "angles_deg": [90.0, 88.9, 90.0]}, "PBEsol": {"a_b_c_A": [5.249, 5.036, 5.032], "angles_deg": [90.1, 89.0, 90.0]}, "LDA": {"a_b_c_A": [5.191, 5.002, 4.996], "angles_deg": [90.1, 89.0, 90.0]}, "gap_eV": {"r²SCAN+rVV10": 4.14, "r²SCAN": 4.15, "PBEsol": 3.65, "LDA": 3.65, "HSE06": 5.26}, "last_filled_and_first_empty_levels'_shifts_from_the_polar_phase_eV": {"HSE06": [0.0, -0.15]}, "lowest_sites_found": [{"what": "anion vacancy", "bonded_sites": ["Ga", "Zr", "Zr"], "nearest_dopant_A": 2.1, "nearest_vacancy_A": 2.9}, {"what": "anion vacancy", "bonded_sites": ["Ga", "Ga", "Zr", "Zr"], "nearest_dopant_A": 2.2, "nearest_vacancy_A": 2.9}]}, "tetragonal (P4₂/nmc)": {"search": "PET-MAD relaxed 25 starts, of which 25 kept this phase, and r²SCAN+rVV10 refined 4.", "r²SCAN+rVV10": {"a_b_c_A": [5.262, 5.043, 5.076], "angles_deg": [89.9, 90.3, 90.0], "volume_per_cation_site_A3": 33.67, "by_element": {"Ga": {"coordination": 4.2, "bond_A": 1.905, "bader_charge_e": 1.97}, "Zr": {"coordination": 6.4, "bond_A": 2.144, "bader_charge_e": 2.69}, "O": {"coordination": 3.1, "bond_A": 2.11, "bader_charge_e": -1.34}}, "mean_stress_in_the_plane_GPa": 2.9, "rms_shift_from_the_pure_phase_A": 0.35, "share_of_Hf_and_Zr_with_eight_bonds_of_those_that_vacancies_allow": 0.52}, "r²SCAN": {"a_b_c_A": [5.283, 5.054, 5.093], "angles_deg": [89.7, 91.0, 90.0]}, "PBEsol": {"a_b_c_A": [5.249, 5.036, 5.068], "angles_deg": [89.7, 90.4, 90.0]}, "LDA": {"a_b_c_A": [5.191, 5.002, 5.026], "angles_deg": [89.8, 89.8, 90.0]}, "gap_eV": {"r²SCAN+rVV10": 4.24, "r²SCAN": 4.35, "PBEsol": 3.73, "LDA": 3.69, "HSE06": 5.37}, "last_filled_and_first_empty_levels'_shifts_from_the_polar_phase_eV": {"HSE06": [-0.09, -0.12]}, "lowest_sites_found": [{"what": "anion vacancy", "bonded_sites": ["Ga", "Ga", "Zr", "Zr"], "nearest_dopant_A": 2.1, "nearest_vacancy_A": 3.3}, {"what": "anion vacancy", "bonded_sites": ["Ga", "Zr", "Zr", "Zr"], "nearest_dopant_A": 2.1, "nearest_vacancy_A": 3.3}]}, "best-oriented polar": {"search": "PET-MAD relaxed 18 starts, of which 18 kept this phase, and r²SCAN+rVV10 refined 2.", "r²SCAN+rVV10": {"a_b_c_A": [5.262, 5.043, 5.078], "angles_deg": [89.9, 88.8, 90.0], "volume_per_cation_site_A3": 33.68, "by_element": {"Ga": {"coordination": 5.1, "bond_A": 1.956, "bader_charge_e": 2.0}, "Zr": {"coordination": 6.3, "bond_A": 2.129, "bader_charge_e": 2.68}, "O": {"coordination": 3.2, "bond_A": 2.105, "bader_charge_e": -1.34}}, "mean_stress_in_the_plane_GPa": 0.0}, "r²SCAN": {"a_b_c_A": [5.283, 5.054, 5.09], "angles_deg": [89.8, 88.8, 90.0]}, "PBEsol": {"a_b_c_A": [5.249, 5.036, 5.069], "angles_deg": [89.9, 88.8, 90.0]}, "gap_eV": {"r²SCAN+rVV10": 4.27, "r²SCAN": 4.29, "PBEsol": 3.76, "HSE06": 5.4}, "last_filled_and_first_empty_levels'_shifts_from_the_polar_phase_eV": {"HSE06": [0.0, 0.0]}}, "non-polar orthorhombic (Pbcn)": {"not_found": "It wasn't found without stress, so it wasn't tried as a film."}}, "r²SCAN+rVV10_structure_of_the_polar_phase": {"cell_A": [[10.524, 0.0, 0.0], [0.0, 10.086, 0.0], [0.215, 0.017, 10.153]], "fractional_positions": {"Ga": "0.0015 0.9982 0.0062; 0.2137 0.5004 0.2575; 0.5292 0.4978 0.5141; 0.5018 0.7088 0.7260", "Zr": "0.0159 0.0072 0.4944; 0.9879 0.2358 0.2390; 0.9775 0.2339 0.7478; 0.0180 0.5068 0.9957; 0.0056 0.4945 0.5031; 0.9969 0.7486 0.2435; 0.9902 0.7475 0.7430; 0.2456 0.0162 0.2384; 0.2307 0.0270 0.7620; 0.2693 0.2753 0.0288; 0.2619 0.2494 0.5022; 0.2400 0.5135 0.7420; 0.2630 0.7399 0.9989; 0.2523 0.7261 0.4715; 0.5060 0.0211 0.0259; 0.5074 0.0011 0.5020; 0.4972 0.2713 0.2738; 0.4795 0.2436 0.7553; 0.5214 0.5190 0.9897; 0.4923 0.7345 0.2538; 0.7368 0.0037 0.2484; 0.7197 0.9988 0.7571; 0.7598 0.2456 0.9976; 0.7616 0.2330 0.4961; 0.7392 0.5062 0.2474; 0.7432 0.5076 0.7460; 0.7709 0.7470 0.9948; 0.7639 0.7405 0.4979", "O": "0.1457 0.1419 0.1244; 0.1143 0.1370 0.3710; 0.1274 0.1502 0.6237; 0.0836 0.1001 0.8740; 0.0830 0.3926 0.1597; 0.1761 0.4056 0.4216; 0.0680 0.4066 0.6768; 0.1848 0.4126 0.9159; 0.1489 0.6299 0.1286; 0.0949 0.6309 0.3755; 0.1406 0.6414 0.6209; 0.1134 0.6494 0.8746; 0.0944 0.8862 0.1187; 0.1662 0.8849 0.3752; 0.0943 0.8977 0.6501; 0.2774 0.8592 0.8398; 0.3984 0.1439 0.1446; 0.3612 0.1122 0.3848; 0.3783 0.0990 0.6357; 0.3460 0.1215 0.8971; 0.3312 0.3775 0.1860; 0.4288 0.3590 0.4411; 0.3159 0.3410 0.6791; 0.4318 0.3563 0.9248; 0.4098 0.6483 0.0949; 0.3345 0.6223 0.3301; 0.3922 0.6166 0.5994; 0.3766 0.6197 0.8546; 0.3460 0.8948 0.1060; 0.4120 0.8462 0.4194; 0.6422 0.1393 0.1288; 0.6116 0.1351 0.3800; 0.6291 0.1296 0.6298; 0.5952 0.1431 0.8839; 0.5793 0.4095 0.1594; 0.6705 0.3879 0.4077; 0.5714 0.4020 0.6755; 0.6864 0.4116 0.9174; 0.6497 0.6464 0.1247; 0.5983 0.6248 0.3761; 0.6424 0.6279 0.6173; 0.6196 0.6512 0.8634; 0.5707 0.9084 0.1863; 0.6714 0.8975 0.4241; 0.5420 0.8834 0.6783; 0.6601 0.9047 0.9341; 0.8927 0.1018 0.1113; 0.8628 0.1046 0.3672; 0.8834 0.0999 0.6171; 0.8343 0.1230 0.8581; 0.8270 0.3424 0.1684; 0.9269 0.3381 0.4134; 0.8242 0.3458 0.6582; 0.9337 0.3421 0.9201; 0.8980 0.6113 0.1247; 0.8541 0.6055 0.3763; 0.8908 0.6134 0.6249; 0.8688 0.6112 0.8734; 0.8300 0.8463 0.1690; 0.9261 0.8466 0.4170; 0.8158 0.8429 0.6736; 0.9281 0.8605 0.9094"}}, "notes_on_the_results": {"doubts": ["The cell that is listed as the polar phase is strongly distorted, and lies 33% of the way to the tetragonal phase. The other energies count from it.", "In LDA, the polar phase relaxed to a structure nearer to the tetragonal phase. It ended 0.28 Å rms from the pure tetragonal phase, with 2 atoms over 0.7 Å from its sites, and 15% of the way to the polar phase.", "The cell that is listed as tetragonal is so only on average. It has distorted with the cell's own period, and only 52% of the Hf and Zr that could have eight bonds keep them. An undistorted tetragonal phase would lie higher.", "The cell that is listed as the best-oriented polar phase is strongly distorted, and lies 33% of the way to the tetragonal phase.", "In LDA, the best-oriented polar phase relaxed to a structure nearer to the tetragonal phase. It ended 0.28 Å rms from the pure tetragonal phase, with 2 atoms over 0.7 Å from its sites, and 15% of the way to the polar phase."]}, "run_times": ["one phase's search with PET-MAD, and its r²SCAN+rVV10 relaxations in our DFT code, 5 runs (94 atoms): 1,206 to 2,253 s each on 4 vCPUs (AMD EPYC).", "one phase's search with PET-MAD, and its r²SCAN+rVV10 relaxations in our DFT code, 5 runs (94 atoms): 1,800 to 3,860 s each on 8 vCPUs (AMD EPYC).", "tighter r²SCAN+rVV10 relaxations of the phases in our DFT code, 6 runs (94 atoms): 50 to 66 s each on 8 vCPUs (AMD EPYC, AMD EPYC 9755).", "one phase's r²SCAN+rVV10 relaxations in our DFT code as a clamped film, with starts and steps from PET-MAD, 5 runs (94 atoms): 182 to 347 s each on 8 vCPUs (AMD EPYC, AMD EPYC 9755).", "r²SCAN+rVV10 single points in our DFT code, with a search for lower electronic states and Bader charges (94 atoms): 1,160 s on 8 vCPUs (AMD EPYC 9755).", "the phases, bands and saddle relaxed again in r²SCAN, in our DFT code, with steps from PET-MAD (94 atoms): 317 s on 8 vCPUs (AMD EPYC 9755).", "tighter r²SCAN relaxations of the phases in our DFT code (94 atoms): 207 s on 8 vCPUs (AMD EPYC 9755).", "r²SCAN single points in our DFT code, with a search for lower electronic states (94 atoms): 351 s on 8 vCPUs (AMD EPYC 9755).", "the phases, bands and saddle relaxed again in PBEsol, in our DFT code, with steps from PET-MAD (94 atoms): 271 s on 8 vCPUs (AMD EPYC 9755).", "tighter PBEsol relaxations of the phases in our DFT code (94 atoms): 168 s on 8 vCPUs (AMD EPYC 9755).", "PBEsol single points in our DFT code, with a search for lower electronic states (94 atoms): 95 s on 8 vCPUs (AMD EPYC 9755).", "the phases, bands and saddle relaxed again in LDA, in our DFT code, with steps from PET-MAD (94 atoms): 463 s on 8 vCPUs (AMD EPYC 9755).", "tighter LDA relaxations of the phases in our DFT code (94 atoms): 84 s on 8 vCPUs (AMD EPYC 9755).", "LDA single points in our DFT code, with a search for lower electronic states (94 atoms): 47 s on 8 vCPUs (AMD EPYC 9755).", "HSE06 single points in our DFT code, with a search for lower electronic states (94 atoms): 39 s on one H100."]}